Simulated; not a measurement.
{"material": "ZrO2 with La on 6.25% of the cation sites and compensating vacancies on 1.56% of the O sites, with the dopants filling adjacent cation planes in turn, normal to the polar phase's c axis, stress-free", "series": ["ZrO2 with 2 La on cation sites and 1 anion vacancy, in a cell of 32 formula units, stress-free: the dopants' arrangement changes", "ZrO2 with 2 X on cation sites and 1 anion vacancy, in a cell of 32 formula units, with the dopants filling adjacent cation planes in turn, normal to the polar phase's c axis, stress-free: the element X changes", "ZrO2 with 2n La on cation sites and n anion vacancies, in a cell of 32 formula units, with the dopants filling adjacent cation planes in turn, normal to the polar phase's c axis, stress-free: the number n changes"], "method": "Plane-wave PAW DFT in our DFT code, with static nuclei, in a neutral periodic cell of 32 formula units, Zr30La2O63. Structures were searched with the learned potential PET-MAD, which also proposed the steps, and relaxed on r²SCAN+rVV10's forces at the k-point (¼, ¼, ¼). Values in r²SCAN, PBEsol and LDA are each relaxed again in that functional, on its own lattice, and HSE06's are single points on the r²SCAN+rVV10 structures. Energies, gaps and charges are taken on four k-points that include Γ, after a search for lower electronic states, which also tries spin in the main method, and in the others if the gap is narrow. A gap is between the last filled and the first empty level there, a defect's included. The smooth cutoff is centred at 570 eV, or 510 eV in HSE06. The cell's edges are free and its angles held. The polar phase's long axis is a, its polar and spacer layers alternate along b, and its polar axis is c. Space groups are those of the pure oxides. The starting state was tested for a plateau by relaxing its atoms further, towards 0.001 eV/Å, and then its cell if they moved, and any fall of over 0.5 meV per formula unit was kept. The reversed states and any minimum on a route weren't tested so. Coordinations are Hoppe's effective ones, with their weighted bond lengths. The dopants' and vacancies' sites aren't searched again in the reversed state, so it can differ in energy. Uniform reversal is a climbing elastic band on which the rows of anions along c are held in step, as is the ions' net shift along a and b. The atoms are otherwise free. A barrier is its top over the starting state. That top wasn't tested for a second unstable direction, so a lower way may lie beside it. The polarisation is half the charge that a reversal moves along c, by Berry phases. Those phases, and the images' and the reversed state's energies, are at (¼, ¼, ¼). The steepest slope is the field along c at which the band's own path would run downhill throughout. Nothing is relaxed in a field, so it only estimates the intrinsic coercive field. Real films switch by nuclei and moving walls, at lower fields. The free path holds no atoms, and its barrier depends on the cell's size. It was searched with PET-MAD, on which its way between the saddles rests. The other methods have only the saddle that is highest in the main one.", "known_errors": ["The checks against measurements give mean differences, for r²SCAN+rVV10 unless another method is named. Our marks were set beforehand. A value's is in brackets, and changes between compositions or stresses have to be within 50% of their size, with 80% going the right way.", "The polarisation by the tetragonal route, against spontaneous ones inferred from Y-doped HfO2 films: 12% off on 3 values (mark 20%). This met our marks.", "That polarisation, against √3 times the remanent one of (111) HfO2 films with Ce, Y or Zr: 2.1 times as large on 5 values (mark 20%); the changes are 46% off; 2 of 2 go the right way. This missed our marks. A remanent value counts only the part of a film that is polar and switches.", "The steepest slope of a uniform reversal's energy against its polarisation, on the route where it's least, against the coercive fields along c of (111) HfO2 films with Ce, Y or Zr: 7.7 times as large on 5 values (mark 50%). This missed our marks. Films switch by nuclei and moving walls.", "Barriers have no measured values. Other dopants weren't checked, nor the effects of vacancies or strain.", "VASP's r²SCAN+rVV10 differs by 4% on 22 barriers (of 74 meV per formula unit on average).", "In undoped crystals, on 24 barriers (of 106 meV per formula unit on average), the differences from the RPA are 5% for r²SCAN+rVV10, 7% for r²SCAN, 5% for PBEsol, 9% for LDA and 12% for HSE06.", "The free path is searched twice, the second time harder, and the lower sound one is kept. ", "Our DFT code warns that the Berry phases' mesh is coarse, but 2×2×4 k-points changed 15 polarisations by 0.3% at most.", "Another quasi-random arrangement of the dopants changed 48 uniform barriers by 11% on average, and 37 meV per formula unit at most."], "starting_state": {"r²SCAN+rVV10": {"a_b_c_A": [5.285, 5.101, 5.123], "volume_per_cation_site_A3": 34.53, "by_element": {"La": {"coordination": 6.4, "bond_A": 2.389, "bader_charge_e": 2.13}, "Zr": {"coordination": 6.6, "bond_A": 2.145, "bader_charge_e": 2.69}, "O": {"coordination": 3.3, "bond_A": 2.15, "bader_charge_e": -1.35}}, "mean_anion_shifts_from_fluorite_A": {"tetragonal_along_a": 0.34, "polar_along_c": 0.306, "antipolar_along_c": 0.299}}, "gap_eV": {"r²SCAN+rVV10": 3.93, "HSE06": 5.03}}, "uniform_reversal": {"by the tetragonal structure": {"motion": "The threefold oxygens go back through their fluorite sites, and the same layers end polar.", "barrier_meV_per_formula_unit": {"r²SCAN+rVV10": 45.0, "r²SCAN": 41.5, "HSE06": 38.6}, "polarisation_uC_per_cm2": {"r²SCAN+rVV10": 50.9, "r²SCAN": 48.3, "PBEsol": 51.2, "LDA": 53.1}, "steepest_slope_as_a_field_there_and_back_MV_per_cm": {"r²SCAN+rVV10": [11.3, 6.0], "r²SCAN": [10.4, 4.7], "PBEsol": [10.9, 5.6], "LDA": [13.6, 8.5]}, "reversed_state's_energy_meV_per_formula_unit": {"r²SCAN+rVV10": 38.3, "r²SCAN": 35.7, "PBEsol": 33.7, "LDA": 36.9}, "r²SCAN+rVV10": {"tetragonal_minimum": "yes", "anions'_mean_travel_against_the_cations_A": 0.566, "effective_charge_of_an_anion_over_that_travel_e": -1.97, "images": {"charge_switched_uC_per_cm2": [0.0, 6.0, 13.1, 21.9, 29.0, 37.3, 48.1, 57.9, 67.7, 77.4, 85.4, 93.9, 101.7], "energy_meV_per_formula_unit": [0.0, 4.4, 14.2, 19.9, 16.1, 5.9, -1.9, 11.3, 33.7, 43.6, 44.9, 42.0, 38.3], "largest_force_left_eV_per_A": 0.04}}, "top": {"r²SCAN+rVV10": {"a_b_c_A": [5.283, 5.12, 5.144], "volume_per_cation_site_A3": 34.78, "by_element": {"La": {"coordination": 6.7, "bond_A": 2.37, "bader_charge_e": 2.12}, "Zr": {"coordination": 6.4, "bond_A": 2.139, "bader_charge_e": 2.69}, "O": {"coordination": 3.2, "bond_A": 2.149, "bader_charge_e": -1.35}}, "mean_anion_shifts_from_fluorite_A": {"tetragonal_along_a": 0.314, "polar_along_c": -0.164, "antipolar_along_c": -0.14}}, "gap_eV": {"r²SCAN+rVV10": 3.95, "HSE06": 5.05}}}, "with the layers changing roles": {"motion": "The spacer layers turn polar as the polar ones turn into spacers. Halfway is the Pbcn structure, or the tetragonal one where the antipolar shift vanishes.", "barrier_meV_per_formula_unit": {"r²SCAN+rVV10": 42.5, "r²SCAN": 40.9, "PBEsol": 39.9, "HSE06": 39.8}, "polarisation_uC_per_cm2": {"r²SCAN+rVV10": 49.9, "r²SCAN": 47.6, "PBEsol": 50.2, "LDA": 52.1}, "steepest_slope_as_a_field_there_and_back_MV_per_cm": {"r²SCAN+rVV10": [8.4, 7.8], "r²SCAN": [7.7, 7.4], "PBEsol": [7.4, 7.6], "LDA": [7.2, 7.3]}, "reversed_state's_energy_meV_per_formula_unit": {"r²SCAN+rVV10": 13.4, "r²SCAN": 12.0, "PBEsol": 12.8, "LDA": 14.2}, "antipolar_shift_near_halfway_A": {"r²SCAN+rVV10": 0.04, "r²SCAN": 0.05, "PBEsol": 0.04, "LDA": 0.04}, "r²SCAN+rVV10": {"anions'_mean_travel_against_the_cations_A": 0.555, "effective_charge_of_an_anion_over_that_travel_e": -1.97, "images": {"charge_switched_uC_per_cm2": [0.0, 1.9, 4.8, 8.1, 12.2, 17.0, 22.5, 28.8, 28.1, 51.7, 73.2, 88.4, 99.7], "energy_meV_per_formula_unit": [0.0, 0.5, 2.8, 7.5, 14.7, 23.2, 30.7, 35.0, 34.0, 31.0, 42.3, 26.5, 13.4], "largest_force_left_eV_per_A": 0.05}}, "top": {"r²SCAN+rVV10": {"a_b_c_A": [5.27, 5.121, 5.131], "volume_per_cation_site_A3": 34.62, "by_element": {"La": {"coordination": 6.7, "bond_A": 2.374, "bader_charge_e": 2.12}, "Zr": {"coordination": 6.3, "bond_A": 2.139, "bader_charge_e": 2.69}, "O": {"coordination": 3.2, "bond_A": 2.148, "bader_charge_e": -1.35}}, "mean_anion_shifts_from_fluorite_A": {"tetragonal_along_a": 0.289, "polar_along_c": -0.094, "antipolar_along_c": 0.109}}, "gap_eV": {"r²SCAN+rVV10": 3.96, "HSE06": 5.06}}}, "across the cation planes": {"motion": "The threefold oxygens go on through a plane of cations, by the Pbcm structure. That moves charge the opposite way to the other two routes.", "barrier_meV_per_formula_unit": {"r²SCAN+rVV10": 109.8, "r²SCAN": 120.1, "PBEsol": 113.9, "LDA": 112.7, "HSE06": 138.1}, "polarisation_uC_per_cm2": {"r²SCAN+rVV10": 61.0, "r²SCAN": 62.8, "PBEsol": 61.7, "LDA": 61.6}, "steepest_slope_as_a_field_there_and_back_MV_per_cm": {"r²SCAN+rVV10": [12.7, 13.3], "r²SCAN": [13.3, 14.0], "PBEsol": [13.4, 14.1], "LDA": [13.5, 14.5]}, "reversed_state's_energy_meV_per_formula_unit": {"r²SCAN+rVV10": -0.1, "r²SCAN": 0.9, "PBEsol": 0.0, "LDA": -1.0}, "r²SCAN+rVV10": {"anions'_mean_travel_against_the_cations_A": 0.661, "effective_charge_of_an_anion_over_that_travel_e": -2.02, "images": {"charge_switched_uC_per_cm2": [0.0, 7.0, 17.1, 30.2, 45.2, 61.8, 77.3, 91.5, 103.9, 114.1, 122.0], "energy_meV_per_formula_unit": [0.0, 26.3, 61.7, 95.6, 109.6, 96.8, 65.5, 30.3, 7.0, -0.1], "largest_force_left_eV_per_A": 0.04}}, "top": {"r²SCAN+rVV10": {"a_b_c_A": [5.315, 5.031, 5.061], "volume_per_cation_site_A3": 33.83, "by_element": {"La": {"coordination": 6.2, "bond_A": 2.394, "bader_charge_e": 2.11}, "Zr": {"coordination": 6.1, "bond_A": 2.127, "bader_charge_e": 2.67}, "O": {"coordination": 3.0, "bond_A": 2.123, "bader_charge_e": -1.34}}, "mean_anion_shifts_from_fluorite_A": {"tetragonal_along_a": 0.357, "polar_along_c": 0.634, "antipolar_along_c": 0.63}}, "gap_eV": {"r²SCAN+rVV10": 3.72, "HSE06": 4.74}}}}, "easiest_uniform_route": {"r²SCAN+rVV10": "with the layers changing roles", "r²SCAN": "with the layers changing roles or by the tetragonal structure (within 2 meV)", "HSE06": "by the tetragonal structure or with the layers changing roles (within 2 meV)"}, "lowest_free_path_found": {"search": "PET-MAD relaxed 14 paths, towards 3 reversed states. The one that was kept, by its r²SCAN+rVV10 top, began as the route with the layers changing roles, taken as a moving front. It has 3 high summits in PET-MAD, of which r²SCAN+rVV10 refined 1.", "barrier_meV_per_formula_unit": {"r²SCAN+rVV10": 16.0, "r²SCAN": 14.2, "PBEsol": 16.4, "LDA": 19.1, "HSE06": 12.5}, "r²SCAN+rVV10": {"barrier_eV_per_cell": 0.51, "barrier_over_the_lowest_uniform_one": 0.38, "rows_of_oxygen_at_the_top": {"under a fifth of the way": 0, "on their way": 1, "over four fifths of the way": 15}}, "top": {"r²SCAN+rVV10": {"a_b_c_A": [5.295, 5.112, 5.124], "volume_per_cation_site_A3": 34.67, "by_element": {"La": {"coordination": 6.1, "bond_A": 2.373, "bader_charge_e": 2.13}, "Zr": {"coordination": 6.6, "bond_A": 2.143, "bader_charge_e": 2.69}, "O": {"coordination": 3.3, "bond_A": 2.148, "bader_charge_e": -1.35}}, "mean_anion_shifts_from_fluorite_A": {"tetragonal_along_a": 0.341, "polar_along_c": -0.231, "antipolar_along_c": 0.275}}, "gap_eV": {"r²SCAN+rVV10": 4.07, "HSE06": 5.17}}}, "changes": {"from": "ZrO2 with La on 6.25% of the cation sites and compensating vacancies on 1.56% of the O sites, stress-free", "the barrier to uniform reversal by the tetragonal structure, in meV per formula unit": {"r²SCAN+rVV10": -2.1, "r²SCAN": -6.2, "methods_agree_on_the_sign": "no"}, "the barrier to uniform reversal with the layers changing roles, in meV per formula unit": {"r²SCAN+rVV10": 5.6, "r²SCAN": 6.3, "HSE06": 5.2, "methods_agree_on_the_sign": "yes among these, but there is no value in LDA", "note": "The other case's record lists a doubt on this."}, "the barrier to uniform reversal across the cation planes, in meV per formula unit": {"r²SCAN+rVV10": -13.9, "r²SCAN": -14.4, "PBEsol": -12.5, "LDA": -11.8, "HSE06": -14.5, "methods_agree_on_the_sign": "yes"}, "the barrier on the lowest free path found, in meV per formula unit": {"r²SCAN+rVV10": -14.6, "r²SCAN": -14.9, "PBEsol": -11.7, "LDA": -6.2, "HSE06": -14.8, "methods_agree_on_the_sign": "yes"}, "the polarisation that reverses by the tetragonal structure, in μC/cm²": {"r²SCAN": 4.6, "PBEsol": 5.0, "LDA": 7.8, "methods_agree_on_the_sign": "yes"}, "the polarisation that reverses across the cation planes, in μC/cm²": {"r²SCAN+rVV10": -4.4, "r²SCAN": -4.0, "PBEsol": -4.0, "LDA": -4.1, "methods_agree_on_the_sign": "yes"}}, "r²SCAN+rVV10_structure_at_the_top_with_the_layers_changing_roles": {"cell_A": [[10.54, 0.0, 0.0], [0.0, 10.242, 0.0], [0.0, 0.0, 10.262]], "fractional_positions": {"La": "0.0019 0.9973 0.0224; 0.7497 0.7466 0.0271", "Zr": "0.0135 0.0053 0.5257; 0.9878 0.2553 0.2769; 0.9947 0.2553 0.7782; 0.0099 0.4957 0.0321; 0.0137 0.4896 0.5240; 0.9899 0.7578 0.2863; 0.0171 0.7283 0.7529; 0.2443 0.9935 0.2732; 0.2451 0.9965 0.7756; 0.2591 0.2484 0.0245; 0.2615 0.2551 0.5266; 0.2439 0.4966 0.2773; 0.2495 0.4952 0.7862; 0.2545 0.7494 0.0287; 0.2588 0.7570 0.5248; 0.5042 0.0026 0.0224; 0.5032 0.9983 0.5203; 0.4901 0.2543 0.2754; 0.4952 0.2563 0.7731; 0.5038 0.4982 0.0274; 0.5059 0.5004 0.5289; 0.4939 0.7502 0.2749; 0.4957 0.7574 0.7760; 0.7380 0.0027 0.2776; 0.7344 0.0125 0.7639; 0.7523 0.2548 0.0278; 0.7589 0.2614 0.5269; 0.7406 0.4999 0.2814; 0.7465 0.5015 0.7772; 0.7589 0.7595 0.5324", "O": "0.1649 0.1127 0.1313; 0.0845 0.1128 0.3747; 0.1692 0.1091 0.6210; 0.1081 0.1244 0.8669; 0.1012 0.3636 0.1519; 0.1478 0.3698 0.4019; 0.1090 0.3666 0.6511; 0.1509 0.3700 0.9030; 0.1692 0.5993 0.1277; 0.0908 0.6153 0.3873; 0.1613 0.6200 0.6452; 0.1030 0.6114 0.8894; 0.1154 0.8491 0.1554; 0.1481 0.8725 0.4000; 0.1098 0.8694 0.6412; 0.1436 0.8612 0.8872; 0.4118 0.1420 0.1302; 0.3369 0.1374 0.3805; 0.4142 0.1437 0.6292; 0.3510 0.1299 0.8845; 0.3526 0.3842 0.1481; 0.3981 0.3836 0.4006; 0.3565 0.3882 0.6492; 0.3987 0.3789 0.8989; 0.4074 0.6417 0.1321; 0.3373 0.6375 0.3833; 0.4140 0.6443 0.6315; 0.3505 0.6321 0.8856; 0.3538 0.8872 0.1447; 0.3961 0.8805 0.3986; 0.3578 0.8868 0.6473; 0.3947 0.8788 0.8989; 0.6600 0.1100 0.1280; 0.5842 0.1146 0.3779; 0.6556 0.1231 0.6258; 0.5984 0.1349 0.8860; 0.6000 0.3609 0.1461; 0.6463 0.3709 0.4020; 0.6077 0.3750 0.6526; 0.6511 0.3843 0.9041; 0.6417 0.6046 0.1466; 0.5852 0.6168 0.3890; 0.6657 0.6177 0.6345; 0.5962 0.6229 0.8842; 0.5951 0.8771 0.1555; 0.6486 0.8727 0.4022; 0.6066 0.8749 0.6444; 0.6420 0.8922 0.8911; 0.8989 0.1557 0.1386; 0.8353 0.1408 0.3873; 0.9096 0.1384 0.6344; 0.8467 0.1248 0.8846; 0.8473 0.3935 0.1498; 0.8957 0.3863 0.4027; 0.8588 0.3865 0.6522; 0.9001 0.3754 0.9044; 0.9231 0.6353 0.1403; 0.8291 0.6482 0.3760; 0.9181 0.6400 0.6098; 0.8637 0.6376 0.8635; 0.8598 0.8879 0.1719; 0.8982 0.8815 0.4233; 0.8603 0.8736 0.6922"}}, "run_times": ["tighter r²SCAN+rVV10 relaxations of the phases in our DFT code, 4 runs (95 atoms): 149 to 153 s each on 8 vCPUs (Intel Xeon).", "one route's r²SCAN+rVV10 relaxations and elastic bands in our DFT code, with starts and steps from PET-MAD, 3 runs (95 atoms): 761 to 1,873 s each on 8 vCPUs (AMD EPYC, Intel Xeon).", "a search for paths with PET-MAD, and its r²SCAN+rVV10 saddles in our DFT code, 2 runs (95 atoms): 956 to 1,272 s each on 16 vCPUs (AMD EPYC, Intel Xeon).", "r²SCAN+rVV10 single points in our DFT code, with a search for lower electronic states and Bader charges (95 atoms): 4,464 s on 8 vCPUs (Intel Xeon).", "the phases, bands and saddle relaxed again in r²SCAN, in our DFT code, with steps from PET-MAD (95 atoms): 1,783 s on 8 vCPUs (Intel Xeon).", "tighter r²SCAN relaxations of the phases in our DFT code (95 atoms): 607 s on 8 vCPUs (Intel Xeon).", "r²SCAN single points in our DFT code, with a search for lower electronic states (95 atoms): 983 s on 8 vCPUs (Intel Xeon).", "the phases, bands and saddle relaxed again in PBEsol, in our DFT code, with steps from PET-MAD (95 atoms): 1,407 s on 8 vCPUs (Intel Xeon).", "tighter PBEsol relaxations of the phases in our DFT code (95 atoms): 235 s on 8 vCPUs (Intel Xeon).", "PBEsol single points in our DFT code, with a search for lower electronic states (95 atoms): 170 s on 8 vCPUs (Intel Xeon).", "the phases, bands and saddle relaxed again in LDA, in our DFT code, with steps from PET-MAD (95 atoms): 5,327 s on 8 vCPUs (Intel Xeon).", "tighter LDA relaxations of the phases in our DFT code (95 atoms): 254 s on 8 vCPUs (Intel Xeon).", "LDA single points in our DFT code, with a search for lower electronic states (95 atoms): 165 s on 8 vCPUs (Intel Xeon).", "HSE06 single points in our DFT code, with a search for lower electronic states (95 atoms): 1,591 s on 16 vCPUs (AMD EPYC).", "r²SCAN+rVV10 single points in our DFT code, with a search for lower electronic states and Berry phases (95 atoms): 3,710 s on 8 vCPUs (Intel Xeon).", "r²SCAN single points in our DFT code, with a search for lower electronic states and Berry phases (95 atoms): 1,865 s on 8 vCPUs (Intel Xeon).", "PBEsol single points in our DFT code, with a search for lower electronic states and Berry phases (95 atoms): 1,139 s on 8 vCPUs (Intel Xeon).", "LDA single points in our DFT code, with a search for lower electronic states and Berry phases (95 atoms): 1,253 s on 8 vCPUs (Intel Xeon).", "HSE06 single points in our DFT code, with a search for lower electronic states, 2 runs (95 atoms): 13 s each on one H100."]}